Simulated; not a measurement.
{"formula": "Sr8Mn2FeN8", "space_group": "C2/m", "property": "magnetic moments under pressure", "method": {"name": "r²SCAN, from cells of slightly less and more volume with the shape and atoms relaxed, at 0 K", "program": "dft", "known_error": "In our tests of r²SCAN on three strongly magnetic metals, the net moment's fall with pressure was within 12% of the measured one in two of them, but three times too small in YFe₂, and in 29 crystals whose d ln m/d ln V was 1 or more, another meta-GGA found no magnetic order in half, and typically differed by a factor of two in the rest."}, "notes": ["The remaining notes are on the crystal's structure and ground state.", "r²SCAN can give a metal moments that are too large, or that the real one lacks, and can choose the wrong order."], "caution": "The crystal's structure or ground state is in some doubt; see the notes after the results.", "structure": {"cell": {"a": 18.745, "b": 5.308, "c": 7.527, "beta": 106.21}, "sites": [["Sr", "4i", 0.0964, 0, 0.4667], ["Sr", "4i", 0.1667, 0, 0.9667], ["Sr", "4i", 0.3008, 0, 0.6929], ["Sr", "4i", 0.472, 0, 0.2446], ["Mn", "4i", 0.3122, 0, 0.2929], ["Fe", "2a", 0, 0, 0], ["N", "4i", 0.0251, 0, 0.7825], ["N", "4i", 0.2247, 0, 0.3289], ["N", "4i", 0.3225, 0, 0.075], ["N", "4i", 0.3923, 0, 0.4864]], "relaxed_in": "r²SCAN", "starting_structure": "a calculated one from the Materials Project"}, "values": {"log_moment_slope_with_log_volume": 0.36, "hydrostatic_bulk_modulus_GPa": 64.5}, "ground_state": {"method": "r²SCAN", "program": "dft", "energy_above_hull_meV_per_atom": 0, "magnetic_order": "ferrimagnetic", "kind_of_order_is_decided_in_this_method": false}, "notes_on_the_results": {"notes": ["With 2% less and more volume (steps of 0.02 in ln V), and the shape and atoms relaxed, in the same magnetic order, the pressure changes by +1.36 and −1.22 GPa, which is a bulk modulus of 64.5 GPa. Each 1% of volume changes a by 0.44%, b by 0.21% and c by 0.40%, and the angles too.", "The integral of the spin density's size, which is 0.40 μB per atom, changes by −0.72% when squeezed and by +0.73% when stretched, so d ln m/d ln V is 0.36.", "The remaining notes are on the crystal's structure and ground state.", "The magnetic order is undecided, since the lowest states are too close to rank with confidence.", "Without a U, r²SCAN may turn an insulating nitride with moments into a metal: in our tests HSE06 opened a gap of over 0.3 eV in 12 of 40 such metals."]}, "run_times": {"this_property": ["r²SCAN relaxation in a fixed cell, 7 runs (19 atoms, 240 k-points, spin-polarised): from 47 s (4 steps) to 1.9 min (6 steps) on 16 vCPUs (AMD EPYC), summing to 9.8 min."]}}